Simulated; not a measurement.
{"formula": "Sr2CuZn2Sb3", "space_group": "P6_3/mmc", "property": "relaxed structure and formation energy", "method": {"name": "r²SCAN+rVV10", "program": "dft"}, "notes": ["A learned potential took the relaxation's first steps, and DFT finished it. No distortion of lower symmetry was looked for, except any that an order of spins or orbitals brings, so the crystal may be unstable against one.", "The values with spin–orbit coupling rest on a further run, with no atom moved. All the others leave it out.", "The hull is built from a list of measured and predicted phases of these elements, in the same method. Most of those were relaxed by a learned potential and then loosely by DFT, which in a few left the potential's cell as it was.", "In our tests the cohesive energies of 22 transition metals missed by 0.4 eV per atom on average, and a compound carries its elements' errors in proportion.", "A label such as Sb1 counts that element's sites, in the structure's order.", "Our list of phases has no other structure of this formula, so none was compared."], "caution": "Some of these results are doubtful; see the notes after them.", "values": {"formation_energy_eV_per_atom": -0.685, "energy_above_hull_meV_per_atom": 0, "cohesive_energy_eV_per_atom": 3.16, "band_gap_eV": 0.0, "states_at_fermi_level_per_eV_per_atom": 0.02, "unenhanced_sommerfeld_coefficient_mJ_per_K2_per_mol_of_atoms": 0.05, "density_g_per_cm3": 5.79, "volume_Å3_per_atom": 26.35, "magnetic_order": "none", "formation_energy_with_spin_orbit_eV_per_atom": -0.684, "band_gap_with_spin_orbit_eV": 0.0, "states_at_fermi_level_with_spin_orbit_per_eV_per_atom": 0.018, "dimensions_of_bonding": 3, "is_polar": false, "nearest_neighbours_Å": {"Cu–Sb": 2.59, "Zn–Sb": 2.69, "Sr–Sb": 3.32}, "neighbours": {"Sr": "6 Sb (3 at 3.32 and 3 at 3.40 Å), 3 Cu at 3.40 Å and 3 Zn at 3.81 Å", "Cu": "3 Sb at 2.59 Å and 6 Sr at 3.40 Å", "Zn": "4 Sb (3 at 2.69 and 1 at 2.78 Å), 3 Zn at 3.31 Å and 3 Sr at 3.81 Å", "Sb1": "3 Cu at 2.59 Å and 6 Sr at 3.40 Å", "Sb2": "4 Zn (3 at 2.69 and 1 at 2.78 Å) and 3 Sr at 3.32 Å"}, "lowest_mixture_of_other_formulas": [{"formula": "Sr3Cu2Zn2Sb4", "space_group": "P-3m1", "share_of_atoms": 0.688, "formation_energy_eV_per_atom": -0.725, "structure_is_from": "our own calculations"}, {"formula": "SrZn2Sb2", "space_group": "P-3m1", "share_of_atoms": 0.312, "formation_energy_eV_per_atom": -0.593, "structure_is_from": "the Materials Project"}], "energy_above_that_mixture_meV_per_atom": -1}, "structure": {"cell": {"a": 4.494, "c": 24.105}, "sites": [["Sr", "4e", 0, 0, 0.1586], ["Cu", "2c", "1/3", "2/3", 0.25], ["Zn", "4f", "1/3", "2/3", 0.5427], ["Sb", "2d", "1/3", "2/3", 0.75], ["Sb", "4f", "1/3", "2/3", 0.0727]], "relaxed_in": "r²SCAN+rVV10", "before_relaxation": {"source": "a calculated one, made by putting other elements into a structure from the Materials Project or the Crystallography Open Database and relaxing it with the learned potential PET-OMat", "space_group": "P6_3/mmc", "cell": {"a": 4.566, "c": 24.19}, "sites": [["Sr", "4e", 0, 0, 0.1585], ["Cu", "2c", "1/3", "2/3", 0.25], ["Zn", "4f", "1/3", "2/3", 0.5442], ["Sb", "2d", "1/3", "2/3", 0.75], ["Sb", "4f", "1/3", "2/3", 0.073]]}}, "notes_on_the_results": {"notes": ["The states at the Fermi level are averaged over about 0.1 eV. Its bands overlap so little that this average may be what gives it most of them, so they and the Sommerfeld coefficient are only rough.", "The formation energy is relative to fcc Sr (ferromagnetic in r²SCAN+rVV10, unlike the real metal; the moments lower that metal by about 8 meV per Sr atom), fcc Cu, hcp Zn and rhombohedral Sb.", "No lower state came from starting with parallel spins.", "It has no gap, as the valence and conduction bands overlap, by at least 0.05 eV.", "With spin–orbit coupling it has no gap, as the valence and conduction bands overlap by at least 0.05 eV. Without it there is none, as they overlap by at least 0.05 eV. The two overlaps come from different k-points, so a change in them needn't all be the coupling's.", "Its bands, in r²SCAN+rVV10, touch or overlap only slightly, and that functional can close a real gap."], "on_the_method": {"known_error": "On compounds with a large volume per atom in our tests, it missed measured formation enthalpies by 0.06 eV per atom and volumes by 1.7% on average. Its competing phases and elements may have used any of our builds. Put on one zero, their energies agreed within 0.13 meV per atom in nine of ten, but about one magnetic run in fifty ended in another state."}}, "run_times": {"relaxation_and_ground_state": ["The learned potential PET-MAD, first guess at the structure, which DFT may not use (16 atoms): 15 s on 4 vCPUs (AMD EPYC).", "r²SCAN+rVV10 single point, 2 runs (16 atoms): 17 s (25 k-points, spin-polarised) and 42 s (128 k-points, light settings) on 4 vCPUs (Intel Xeon).", "r²SCAN+rVV10 single point, 3 runs (16 atoms): from 10 s (242 k-points) to 19 s (128 k-points, spin-polarised, light settings) on 16 vCPUs, summing to 44 s.", "r²SCAN+rVV10 relaxation, 2 runs (16 atoms): 9 s (98 k-points, 5 steps) and 9 s (162 k-points, 4 steps) on 16 vCPUs (AMD EPYC).", "r²SCAN+rVV10 single point with band energies, 4 runs (16 atoms, 162 k-points): from 11 s (bands at 14 k-points) to 30 s (bands at 192 k-points) on 16 vCPUs, summing to 69 s.", "r²SCAN+rVV10 single point with density of states (16 atoms, 98 k-points, 784-point k-mesh for the density of states): 37 s on 16 vCPUs (Intel Xeon).", "r²SCAN+rVV10+SOC single point with density of states (16 atoms, 98 k-points, 784-point k-mesh for the density of states): 7.6 min on 16 vCPUs (Intel Xeon).", "r²SCAN+rVV10+SOC single point with band energies (16 atoms, 98 k-points, bands at 10 k-points): 35 s on 16 vCPUs (Intel Xeon).", "Together these used 3.0 vCPU-hours."]}}